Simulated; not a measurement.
{"formula": "Y3Ag3TiSe8", "space_group": "R-3m", "property": "spin–orbit splittings at the band edges", "method": {"name": "r²SCAN with spin–orbit coupling", "program": "dft", "known_error": "In our tests on 11 semiconductors with no atom heavier than tellurium, r²SCAN's split-off energies were typically 5% under the measured ones (in Carrier and Wei, arXiv:cond-mat/0403409), while its gaps are usually too narrow, and its spin splittings have had only one test against measurement (Sakano et al., arXiv:1205.3005)."}, "notes": ["The bands, and so the gap, were made self-consistent with spin–orbit coupling, with no atom moved.", "The crystal has an inversion, which with time reversal keeps every level twofold, so no band's spins are split.", "Coordinates of k are in the reciprocal axes of the conventional cell.", "The remaining notes are on the crystal's structure and ground state.", "r²SCAN+rVV10 puts Cu's and Ag's filled d levels too high, so such a compound's gap is typically 0.6 to 1.1 eV too narrow, and can close."], "values": {"r²SCAN_gap_without_the_coupling_eV": 0.72, "r²SCAN_gap_with_the_coupling_eV": 0.62, "valence_top_at": "zone-boundary point k = (0, 0, 1.5)", "conduction_bottom_at": "zone-boundary point k = (0, 0.5, 1)", "valence_spin_splitting_meV": 0, "valence_spin_splitting_coefficient_α_eV_Å": 0, "conduction_spin_splitting_meV": 0, "conduction_spin_splitting_coefficient_α_eV_Å": 0}, "structure": {"cell": {"a": 8.063, "c": 19.621}, "sites": [["Ag", "9d", 0.5, 0, 0.5], ["Y", "9e", 0.5, 0, 0], ["Ti", "3a", 0, 0, 0], ["Se", "6c", 0, 0, 0.2502], ["Se", "18h", 0.1537, 0.8463, 0.0767]], "relaxed_in": "r²SCAN+rVV10", "starting_structure": "a calculated one from the Alexandria database"}, "ground_state": {"method": "r²SCAN+rVV10", "program": "dft", "energy_above_hull_meV_per_atom": 77, "magnetic_order": "none"}, "notes_on_the_results": {"notes": ["Without the coupling, neither edge is a threefold level that lies clear of the other bands, so no split-off energy is given."]}, "run_times": {"this_property": ["r²SCAN single point, 2 runs (15 atoms): 10 s (3×3×3 k-mesh) and 22 s (5×5×5 k-mesh) on 4 vCPUs (AMD EPYC).", "r²SCAN single point with band energies, 2 runs (15 atoms, 4×4×4 k-mesh): 13 s (bands at 62 k-points) and 14 s (bands at 60 k-points) on 16 vCPUs (AMD EPYC).", "r²SCAN+SOC single point with band energies (15 atoms, 50 k-points, with a search for the band edges over many further k-points): 24 s on 16 vCPUs (AMD EPYC).", "Together these used 16 vCPU-minutes."]}}